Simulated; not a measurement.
{"material": "Al0.75Sc0.25N with Mg on 6.25% of the cation sites and compensating vacancies on 2.08% of the N sites, stress-free", "series": ["Wurtzites with 3 Mg on cation sites and 1 anion vacancy, in a cell of 48 formula units, stress-free: the host changes", "Al0.75Sc0.25N with 3 X on cation sites and 1 anion vacancy, in a cell of 48 formula units, stress-free: the element X changes", "Al0.75Sc0.25N with 3n Mg on cation sites and n anion vacancies, in a cell of 48 formula units, stress-free: the number n changes"], "method": "Plane-wave PAW DFT in our DFT code, with static nuclei, in a neutral periodic cell of 48 formula units, Al33Sc12Mg3N47. Structures were searched with the learned potential PET-MAD, which also proposed the steps, and relaxed on r²SCAN+rVV10's forces at the k-point (¼, ¼, ¼). Values in r²SCAN, PBEsol and LDA are each relaxed again in that functional, on its own lattice, and HSE06's are single points on the r²SCAN+rVV10 structures. Energies, gaps and charges are taken on four k-points that include Γ, after a search for lower electronic states, which also tries spin in the main method, and in the others if the gap is narrow. A gap is between the last filled and the first empty level there, a defect's included. The smooth cutoff is centred at 570 eV, or 510 eV in HSE06. The cell's size and c/a are free, and it keeps its hexagonal or cubic shape. The cations are in one fixed quasi-random arrangement. Coordinations are Hoppe's effective ones, with their weighted bond lengths. PET-MAD tried each compensating vacancy or guest anion on each site in turn, separately in each stress-free phase. The layered structure is the wurtzite's own cell, relaxed with each column's mean buckling held at zero, so it needn't be a minimum. Rock salt and zinc blende have a quasi-random arrangement of their own. Two cells' levels are lined up by the mean electrostatic potential at their N atoms. There is no vibrational, surface or interface energy.", "known_errors": ["The checks against measurements give mean differences, for r²SCAN+rVV10 unless another method is named. Our marks were set beforehand. A value's is in brackets, and changes between compositions or stresses have to be within 50% of their size, with 80% going the right way.", "The lattice constant a, against AlScN and GaScN films: 0.8% off on 13 values (mark 1%); the changes are 31% off; 9 of 9 go the right way. This met our marks.", "The ratio c/a, against AlScN, AlBN, GaScN and ZnMgO films: 0.9% off on 20 values (mark 1.5%); the changes are 33% off; 12 of 12 go the right way. This met our marks.", "The HSE06 gap, against AlScN, AlBN, AlYN and ZnMgO films: 12% off on 13 values (mark 10%); the changes are 39% off; 7 of 8 go the right way. This missed our marks.", "The dopant's share past which rock salt is lower than wurtzite, against where it first appears in films: 33% off on 4 values (mark 25%). This missed our marks. It's 49% against 35 to 40% in AlScN, 37% against 58% in ZnMgO, and 19% against 30% in AlCrN.", "Other dopants weren't checked, nor the effects of vacancies or strain.", "VASP's r²SCAN+rVV10 differs by 1% on 7 energies (of 339 meV per formula unit on average).", "In undoped crystals, on 33 energies (of 350 meV per formula unit on average), the differences from the RPA are 3% for r²SCAN+rVV10, 5% for r²SCAN, 9% for PBEsol, 6% for LDA and 4% for HSE06.", "A doped cell's stress-free phases are searched twice, the second time harder. So a lower form may remain.", "Another quasi-random arrangement of the dopants changed 36 energies between phases by 5% on average, and 27 meV per formula unit at most."], "energy_over_the_wurtzite_phase_meV_per_formula_unit": {"layered hexagonal (held flat)": {"r²SCAN+rVV10": 80.6, "r²SCAN": 91.2, "PBEsol": 48.3, "LDA": 39.1, "HSE06": 80.9, "methods_agree_on_the_sign": "yes"}, "rock salt": {"r²SCAN+rVV10": 106.1, "r²SCAN": 149.6, "PBEsol": 32.6, "LDA": 10.0, "HSE06": 113.6, "methods_agree_on_the_sign": "yes"}, "zinc blende": {"r²SCAN+rVV10": 122.9, "r²SCAN": 122.7, "PBEsol": 113.3, "LDA": 116.9, "HSE06": 129.0, "methods_agree_on_the_sign": "yes"}}, "lowest_of_these": {"r²SCAN+rVV10": "wurtzite", "r²SCAN": "wurtzite", "PBEsol": "wurtzite", "LDA": "wurtzite", "HSE06": "wurtzite"}, "changes": {"from": "AlN with Sc on 25% of the cation sites, stress-free", "the layered hexagonal (held flat) phase's energy over the wurtzite phase's, in meV per formula unit": {"r²SCAN+rVV10": -31.0, "r²SCAN": -31.1, "PBEsol": -26.5, "LDA": -27.3, "HSE06": -28.8, "methods_agree_on_the_sign": "yes"}, "the rock salt phase's energy over the wurtzite phase's, in meV per formula unit": {"r²SCAN+rVV10": -51.6, "r²SCAN": -52.8, "PBEsol": -41.9, "LDA": -43.4, "HSE06": -46.7, "methods_agree_on_the_sign": "yes"}, "the zinc blende phase's energy over the wurtzite phase's, in meV per formula unit": {"r²SCAN+rVV10": 23.1, "r²SCAN": 23.8, "PBEsol": 19.9, "LDA": 20.4, "HSE06": 25.3, "methods_agree_on_the_sign": "yes"}, "the wurtzite phase's gap, in eV": {"r²SCAN+rVV10": -2.22, "r²SCAN": -2.18, "PBEsol": -2.04, "LDA": -2.01, "HSE06": -2.43, "methods_agree_on_the_sign": "yes"}, "the wurtzite phase's last filled and first empty levels, in eV": {"HSE06": [0.27, -2.16]}}, "phases": {"wurtzite": {"search": "PET-MAD relaxed 91 starts, of which 91 kept this phase, and r²SCAN+rVV10 refined 8.", "r²SCAN+rVV10": {"a_A": 3.247, "c_A": 4.991, "c_over_a": 1.537, "mean_u": 0.3983, "least_and_most_buckling_of_a_column_A": [-0.08, 0.63], "volume_per_cation_site_A3": 22.79, "by_element": {"Al": {"coordination": 3.9, "bond_A": 1.898, "bader_charge_e": 2.49}, "Sc": {"coordination": 3.9, "bond_A": 2.076, "bader_charge_e": 1.88}, "Mg": {"coordination": 3.6, "bond_A": 2.046, "bader_charge_e": 1.68}, "N": {"coordination": 3.8, "bond_A": 1.934, "bader_charge_e": -2.34}}}, "r²SCAN": {"a_A": 3.25, "c_A": 5.006}, "PBEsol": {"a_A": 3.254, "c_A": 4.98}, "LDA": {"a_A": 3.23, "c_A": 4.929}, "gap_eV": {"r²SCAN+rVV10": 1.71, "r²SCAN": 1.79, "PBEsol": 1.39, "LDA": 1.39, "HSE06": 2.38}, "lowest_sites_found": [{"what": "anion vacancy", "bonded_sites": ["Al", "Al", "Mg", "Sc"], "nearest_dopant_A": 2.0}]}, "layered hexagonal (held flat)": {"r²SCAN+rVV10": {"a_A": 3.416, "c_A": 4.255, "c_over_a": 1.246, "mean_u": 0.5, "least_and_most_buckling_of_a_column_A": [0.0, 0.0], "volume_per_cation_site_A3": 21.49, "by_element": {"Al": {"coordination": 4.5, "bond_A": 1.966, "bader_charge_e": 2.51}, "Sc": {"coordination": 4.7, "bond_A": 2.103, "bader_charge_e": 1.87}, "Mg": {"coordination": 4.2, "bond_A": 2.05, "bader_charge_e": 1.69}, "N": {"coordination": 4.6, "bond_A": 1.999, "bader_charge_e": -2.35}}}, "r²SCAN": {"a_A": 3.42, "c_A": 4.261}, "PBEsol": {"a_A": 3.423, "c_A": 4.247}, "LDA": {"a_A": 3.395, "c_A": 4.207}, "gap_eV": {"r²SCAN+rVV10": 0.88, "r²SCAN": 0.93, "PBEsol": 0.57, "LDA": 0.59, "HSE06": 1.5}, "last_filled_and_first_empty_levels'_shifts_from_the_wurtzite_phase_eV": {"HSE06": [0.99, 0.1]}}, "rock salt": {"search": "PET-MAD relaxed 91 starts, of which 91 kept this phase, and r²SCAN+rVV10 refined 18.", "r²SCAN+rVV10": {"a_A": 4.192, "volume_per_cation_site_A3": 18.41, "by_element": {"Al": {"coordination": 5.7, "bond_A": 2.051, "bader_charge_e": 2.52}, "Sc": {"coordination": 5.8, "bond_A": 2.157, "bader_charge_e": 1.89}, "Mg": {"coordination": 5.5, "bond_A": 2.135, "bader_charge_e": 1.7}, "N": {"coordination": 5.7, "bond_A": 2.078, "bader_charge_e": -2.36}}}, "r²SCAN": {"a_A": 4.197}, "PBEsol": {"a_A": 4.193}, "LDA": {"a_A": 4.157}, "gap_eV": {"r²SCAN+rVV10": 1.25, "r²SCAN": 1.32, "PBEsol": 0.85, "LDA": 0.87, "HSE06": 1.84}, "last_filled_and_first_empty_levels'_shifts_from_the_wurtzite_phase_eV": {"HSE06": [0.78, 0.24]}, "lowest_sites_found": [{"what": "anion vacancy", "bonded_sites": ["Al", "Al", "Al", "Al", "Mg", "Sc"], "nearest_dopant_A": 2.1}]}, "zinc blende": {"search": "PET-MAD relaxed 91 starts, of which 91 kept this phase, and r²SCAN+rVV10 refined 4.", "r²SCAN+rVV10": {"a_A": 4.509, "volume_per_cation_site_A3": 22.92, "by_element": {"Al": {"coordination": 4.0, "bond_A": 1.908, "bader_charge_e": 2.48}, "Sc": {"coordination": 3.8, "bond_A": 2.058, "bader_charge_e": 1.85}, "Mg": {"coordination": 3.3, "bond_A": 2.006, "bader_charge_e": 1.64}, "N": {"coordination": 3.9, "bond_A": 1.939, "bader_charge_e": -2.32}}}, "r²SCAN": {"a_A": 4.516}, "PBEsol": {"a_A": 4.513}, "LDA": {"a_A": 4.475}, "gap_eV": {"r²SCAN+rVV10": 0.8, "r²SCAN": 0.84, "PBEsol": 0.62, "LDA": 0.61, "HSE06": 1.45}, "last_filled_and_first_empty_levels'_shifts_from_the_wurtzite_phase_eV": {"HSE06": [-0.15, -1.09]}, "lowest_sites_found": [{"what": "anion vacancy", "bonded_sites": ["Mg", "Mg", "Sc", "Sc"], "nearest_dopant_A": 2.0}]}}, "r²SCAN+rVV10_structure_of_the_wurtzite_phase": {"cell_A": [[9.741, 0.0, 0.0], [0.0, 11.248, 0.0], [0.0, 0.0, 9.982]], "fractional_positions": {"Al": "0.9998 0.0037 0.0028; 0.1602 0.2514 0.0025; 0.0004 0.1605 0.2535; 0.1628 0.4091 0.2500; 0.9935 0.0003 0.5023; 0.1511 0.2533 0.5023; 0.9946 0.1632 0.7522; 0.1603 0.4160 0.7537; 0.0040 0.4980 0.0033; 0.1571 0.9187 0.2582; 0.9933 0.5000 0.5066; 0.1532 0.7521 0.5100; 0.9919 0.6639 0.7502; 0.1595 0.9198 0.7496; 0.3293 0.1734 0.2630; 0.4967 0.4047 0.2581; 0.5080 0.2452 0.5023; 0.3330 0.4934 0.0048; 0.4951 0.7522 0.0015; 0.5046 0.9226 0.2601; 0.5078 0.7499 0.5057; 0.4973 0.9184 0.7468; 0.8376 0.2414 0.0053; 0.6679 0.1599 0.2587; 0.6728 0.9962 0.5054; 0.8326 0.2464 0.5034; 0.6751 0.1600 0.7495; 0.8419 0.7535 0.0047; 0.8366 0.9216 0.2558; 0.6739 0.4984 0.4293; 0.8347 0.7492 0.5046; 0.6735 0.7159 0.7747; 0.8432 0.9202 0.7497", "Sc": "0.1571 0.7515 0.9903; 0.3279 0.0013 0.0093; 0.5027 0.2527 0.9966; 0.3303 0.9954 0.4826; 0.3244 0.1672 0.7361; 0.5077 0.4172 0.7332; 0.3291 0.6714 0.2446; 0.3244 0.4950 0.4856; 0.3303 0.6653 0.7424; 0.6718 0.9928 0.9952; 0.8459 0.4071 0.2300; 0.6680 0.6814 0.2411", "Mg": "0.0021 0.6699 0.2552; 0.8669 0.3957 0.7693; 0.6682 0.5034 0.0083", "N": "0.0002 0.0018 0.1948; 0.1631 0.2452 0.1960; 0.9963 0.1625 0.4434; 0.1440 0.4098 0.4387; 0.0000 0.0032 0.6916; 0.1424 0.2573 0.6916; 0.9999 0.1660 0.9442; 0.1671 0.4155 0.9452; 0.0192 0.4992 0.1882; 0.1666 0.7669 0.1926; 0.9955 0.6643 0.4620; 0.1450 0.9104 0.4467; 0.0081 0.5056 0.6954; 0.1494 0.7568 0.7055; 0.9821 0.6552 0.9397; 0.1549 0.9282 0.9370; 0.3313 0.0056 0.2306; 0.5012 0.2435 0.2107; 0.3285 0.1847 0.4579; 0.5148 0.4094 0.4576; 0.3298 0.9860 0.6936; 0.5153 0.2412 0.6937; 0.3205 0.1737 0.9445; 0.4952 0.4256 0.9365; 0.3345 0.4809 0.2052; 0.4950 0.7705 0.1879; 0.3307 0.6817 0.4652; 0.5182 0.9092 0.4483; 0.3233 0.4862 0.6915; 0.5135 0.7541 0.6948; 0.3412 0.6571 0.9578; 0.4936 0.9073 0.9342; 0.6669 0.9999 0.2050; 0.8332 0.2269 0.1947; 0.6686 0.1605 0.4494; 0.8339 0.4122 0.4528; 0.6697 0.9945 0.7003; 0.8326 0.2350 0.6904; 0.6800 0.1672 0.9375; 0.8431 0.4064 0.9731; 0.6554 0.4957 0.2270; 0.8390 0.7678 0.1892; 0.6694 0.6643 0.4544; 0.8336 0.9151 0.4485; 0.8347 0.7555 0.6960; 0.6686 0.6824 0.9533; 0.8519 0.9112 0.9376"}}, "run_times": ["one phase's search with PET-MAD, and its r²SCAN+rVV10 relaxations in our DFT code, 6 runs (95 atoms): 224 to 700 s each on 8 vCPUs (AMD EPYC, Intel Xeon).", "one route's r²SCAN+rVV10 relaxations and elastic bands in our DFT code, with starts and steps from PET-MAD (95 atoms): 1,269 s on 8 vCPUs (Intel Xeon).", "r²SCAN+rVV10 single points in our DFT code, with a search for lower electronic states and Bader charges (95 atoms): 1,485 s on 8 vCPUs (Intel Xeon).", "the phases, bands and saddle relaxed again in r²SCAN, in our DFT code, with steps from PET-MAD (95 atoms): 427 s on 8 vCPUs (AMD EPYC).", "r²SCAN single points in our DFT code, with a search for lower electronic states (95 atoms): 360 s on 8 vCPUs (Intel Xeon).", "the phases, bands and saddle relaxed again in PBEsol, in our DFT code, with steps from PET-MAD (95 atoms): 910 s on 8 vCPUs (Intel Xeon).", "PBEsol single points in our DFT code, with a search for lower electronic states (95 atoms): 254 s on 8 vCPUs (AMD EPYC).", "the phases, bands and saddle relaxed again in LDA, in our DFT code, with steps from PET-MAD (95 atoms): 2,557 s on 8 vCPUs (Intel Xeon).", "LDA single points in our DFT code, with a search for lower electronic states (95 atoms): 512 s on 8 vCPUs (AMD EPYC 9755).", "HSE06 single points in our DFT code, with a search for lower electronic states (95 atoms): 4,866 s on 16 vCPUs (Intel Xeon)."]}